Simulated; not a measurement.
{"formula": "Co2O(PO4)", "space_group": "I4_1/amd", "property": "surface energy and work function", "of": {"face": "(1 0 3)", "terminations": ["O, with P at 1.44 Å beneath it as cut", "O, with O at 0.17 Å, Co at 0.40 Å and O at 0.80 Å beneath it as cut"]}, "method": {"name": "r²SCAN on a slab", "program": "dft", "known_error": "In our r²SCAN tests on four faces of Fe and Ni, work functions were 0.25 to 1.0 eV too low, and Fe's mean surface energy matched measurement; other magnets' are untested."}, "notes": ["The slab was started in the crystal's magnetic order, and no other was tried at the face.", "The surface stress is rough: in our test on one face of a metal, it went from 0.8 to 1.9 N/m with the mesh and the thickness.", "The moments are sizes, for each element's outermost atoms, however deep those lie. Each is within a sphere whose radius is about 0.4 of its atom's shortest bond, so a change in that bond at the face changes the value by that alone.", "The cut isn't flat, but goes round some atoms.", "The cut breaks 16.8 Co–O (2.01 to 2.03 Å) bonds per nm², for the two new faces together.", "The slab's two sides differ, so its energy and stress are their means, and any pair of numbers is in the order of the terminations.", "The slab's atoms weren't shaken in DFT, so any distortion that orders the orbitals at the face may have been missed. In our tests with a U on six faces whose ions have a choice of orbitals, shaking lowered two surface energies, by 12 and 23%.", "The slab is bare and stoichiometric. A learned potential (PET-OMat) chose its cut and starting positions, from which r²SCAN relaxed it, with its middle held. A reconstruction may have been missed, and no other thickness was tried.", "The remaining notes are on the crystal's structure and ground state.", "Without a U, r²SCAN can turn an insulating oxide or halide with moments into a metal.", "r²SCAN can give a metal moments that are too large, or that the real one lacks, and can choose the wrong order."], "caution": "Some of these results are doubtful; see the notes after them.", "values": {"mean_surface_energy_J_per_m2": 1.09, "work_function_eV": [7.54, 7.26], "mean_tensile_surface_stress_averaged_over_directions_N_per_m": 2.6, "outer_atoms_move_out_from_slab_middle_A": [{"O": 0.21}, {"O": 0.24}], "moment_within_spheres_of_topmost_atoms_μB": [{"Co": 2.53}, {"Co": 2.49}], "their_moment_within_spheres_in_the_crystal_μB": [{"Co": 2.68}, {"Co": 2.68}]}, "structure": {"origin_choice": 2, "cell": {"a": 5.334, "c": 12.06}, "sites": [["Co", "8c", 0, 0, 0], ["P", "4b", 0, 0.25, 0.375], ["O", "4a", 0, 0.75, 0.125], ["O", "16h", 0, 0.0077, 0.3066]], "relaxed_in": "r²SCAN", "starting_structure": "a calculated one from the Materials Project", "slab": {"atoms": 64, "thickness_A": 12.8, "surface_cell": {"a": 5.33, "b": 10.37, "gamma": 104.9}}}, "ground_state": {"method": "r²SCAN", "program": "dft", "energy_above_hull_meV_per_atom": 27, "magnetic_order": "antiferromagnetic"}, "notes_on_the_results": {"notes": ["The crystal itself has a stress across the face that comes to 1.0 N/m, so the surface stress may be off by about as much.", "In r²SCAN+U (U = 2.3 eV on Co) the crystal is a metal. Here it's relaxed and cut without the U, which our slabs keep only for closed shells, or for magnets with a clear gap. The slab's d or f electrons may still have settled in other orbitals than the crystal's, which isn't checked directly.", "Another cut of this face gives 1.11 J/m², as the mean of its two sides.", "The remaining notes are on the crystal's structure and ground state.", "Learned potentials relaxed some other structures of this formula and put them higher, and DFT didn't calculate them, so one may still be lower."]}, "run_times": {"this_property": ["The learned potential PET-OMat, first guess at the structure, which DFT may not use (16 atoms): 20 s on 4 vCPUs (AMD EPYC).", "The learned potential PET-OMat, screening and relaxations of candidate slabs, 3 runs (at most 96 atoms): from 1.7 min (1 face) to 8.5 min (12 faces) on 16 vCPUs (AMD EPYC), summing to 15 min.", "r²SCAN relaxation in a fixed cell, 4 runs (spin-polarised, cell with vacuum): from 2.3 min (32 atoms, 49 k-points, 6 steps) to 22 min (96 atoms, 21 k-points, 16 steps) on 16 vCPUs (AMD EPYC), summing to 57 min.", "r²SCAN single point, 7 runs (spin-polarised): from 51 s (16 atoms, 11×11×11 k-mesh) to 12 min (64 atoms, 66 k-points, cell with vacuum) on 16 vCPUs (AMD EPYC), summing to 45 min.", "r²SCAN single point with band energies (96 atoms, 55 k-points, bands at 18 k-points, spin-polarised, cell with vacuum): 11 min on 16 vCPUs (AMD EPYC).", "Together these used 34 vCPU-hours.", "These runs were for 4 cuts of its faces together."]}}